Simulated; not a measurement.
{"formula": "Ba2GaTiS5", "space_group": "Cmc2_1", "property": "refractive index and optical absorption", "method": {"name": "r²SCAN+rVV10 by independent particles, moved to HSE06's gap, without excitons, local fields, phonons or spin–orbit coupling", "program": "dft", "known_error": "We have no test on magnets, and in our tests on 54 other crystals with direct gaps over 1.2 eV, it missed the refractive index measured below the gap by 3% on average."}, "notes": ["HSE06 can hold up moments and open a false gap in a compound that is really a metal, as many with one d electron or a mixed valence are.", "The onsets share the error of HSE06's gap. In our tests on 44 magnetic insulators of 3d metals, HSE06 missed the measured gap, mostly an edge of absorption, by 0.7 eV on average, and was usually too wide.", "Coordinates of k are in the reciprocal axes of the conventional cell.", "The remaining notes are on the crystal's structure and ground state.", "Without a U, the gap in r²SCAN+rVV10 of a compound with moments on an open d shell can be several times too narrow.", "r²SCAN+rVV10 can choose the wrong magnetic order, or give one to a crystal that really has none."], "caution": "Some of these results are doubtful; see the notes after them.", "structure": {"cell": {"a": 3.944, "b": 17.7, "c": 12.508}, "sites": [["Ba", "4a", 0, 0.1211, 0], ["Ba", "4a", 0, 0.1352, 0.3802], ["Ga", "4a", 0, 0.4374, 0.2514], ["Ti", "4a", 0, 0.2118, 0.6675], ["S", "4a", 0, 0.0555, 0.6495], ["S", "4a", 0, 0.294, 0.0446], ["S", "4a", 0, 0.3122, 0.3061], ["S", "4a", 0, 0.343, 0.6859], ["S", "4a", 0, 0.5005, 0.4048]], "relaxed_in": "r²SCAN+rVV10", "starting_structure": "a calculated one from the Alexandria database"}, "values": {"refractive_index_at_long_wavelengths": 2.3, "electronic_permittivity": 5.29, "refractive_index_at_589_nm": 2.43, "refractive_index_at_589_nm_by_polarisation": {"along a": 2.55, "along b": 2.38, "along c": 2.35}, "birefringence_at_long_wavelengths": 0.108, "birefringence_at_589_nm": 0.195, "abbe_number": null, "onset_of_direct_absorption_at_1_per_μm_eV": 2.49, "onset_above_band_gap_eV": 0.45, "onset_of_direct_absorption_at_10_per_μm_eV": 4.02, "direct_absorption_at_589_nm_per_μm": 0, "efficiency_of_an_ideal_solar_cell_0.5_μm_thick_by_direct_absorption_percent": 10.6}, "ground_state": {"method": "r²SCAN+rVV10", "program": "dft", "energy_above_hull_meV_per_atom": 46, "magnetic_order": "antiferromagnetic"}, "notes_on_the_results": {"notes": ["Every transition is moved up by 1.50 eV, which makes the least direct gap 2.27 eV, as in HSE06. The band gap in HSE06 is 2.04 eV, and without phonons nothing is absorbed between the two.", "The transition across r²SCAN+rVV10's least direct gap, at a point near k = (0.36, 0.9, 0.5), is forbidden or nearly so: its Kane energy 2|p|²/m is under 0.01 eV. The first transition at that point whose mean Kane energy is 1 eV or more lies 2.81 eV higher.", "Some polarisation reaches 1 per μm at 2.27 eV, and at 3.15 eV all of them do, a spread of 0.88 eV. By axis, it is first reached at 2.27 eV along a, 3.15 eV along b and 2.72 eV along c. In between, the strongest absorption falls back to 0.21 per μm, at 2.35 eV.", "Up to 9 eV, the mean ε₂, smoothed by 0.1 eV, has peaks of 0.64 at 2.6 eV, 0.66 at 3.5 eV and 8.2 at 8.1 eV.", "The mean index rises by 0.2013 from 656 to 486 nm, for an Abbe number of 7.1, which doesn't count, since the crystal absorbs at or near those wavelengths.", "Sunlight (AM1.5G) offers 13.7 mA/cm² above the band gap of 2.04 eV, of which a film 500 nm thick on a mirror, with no reflection at its front, absorbs 6.7 by direct transitions. With only the radiative loss of a perfect absorber with that gap, a film's efficiency would be 10.6%. That is as uncertain as the absorption near the edge.", "The shift exceeds the gap that it corrects, so the strength of the absorption near the edge is uncertain. Where that absorption is strong, the index is uncertain too, even at long wavelengths. In a magnet one shift for all transitions is crude, and those within an ion's own shell, which colour many such crystals, are missing."]}, "run_times": {"this_property": ["HSE06 single point with band energies (18 atoms, 20 k-points, bands at 7 k-points, spin-polarised): 94 s on 16 vCPUs (AMD EPYC).", "r²SCAN+rVV10 single point with independent-particle optics (18 atoms, 120 k-points, 60-point k-mesh for the optics, 185 bands, k·p interpolation between the k-points, spin-polarised): 1.7 min on 16 vCPUs (AMD EPYC).", "r²SCAN+rVV10 single point with independent-particle optics (18 atoms, 120 k-points, 1 k-point for the optics, 57 empty bands, spin-polarised): 2.0 min on 16 vCPUs (AMD EPYC).", "Together these used 85 vCPU-minutes."]}}